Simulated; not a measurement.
{"formula": "Sr2CaRhO6", "space_group": "P2_1/c", "property": "effective masses", "method": {"name": "r²SCAN without spin–orbit coupling or phonons, as the bare bands' conductivity masses, averaged over each edge's carriers at 300 K", "program": "The DFT code and BoltzTraP2 26.3.1", "known_error": "We have no test on magnets or on bands as narrow as its holes', whose masses depend strongly on the functional, and whose real carriers often hop as small polarons."}, "notes": ["A carrier's mass is the harmonic mean over directions.", "The distance to the next band is the least at one k-point, among the states within 0.1 eV of the edge.", "The moments are held in their order, which a real crystal may have lost at 300 K. Another order, even of nearly the same energy, can halve or double a heavy mass.", "Coordinates of k are in the reciprocal axes of the conventional cell.", "The remaining notes are on the crystal's structure and ground state.", "r²SCAN can choose the wrong magnetic order, or give one to a crystal that really has none."], "caution": "Some of these results are doubtful; see the notes after them.", "values": {"electron_mass_mₑ": 1.1, "electron_masses_by_direction_mₑ": {"along b": 0.67, "along a": 0.84, "normal to the ab plane": 19}, "electron_density_of_states_mass_mₑ": 1.6, "effective_density_of_conduction_states_at_300_K_per_cm3": 4.9e+19, "conduction_bottom_at": "zone-boundary point k = (0, 0, 0.5)", "distance_to_the_next_conduction_band_of_its_spin_eV": 0.3, "hole_mass_mₑ": 6.5, "hole_masses_by_direction_mₑ": {"at 10° from the normal to the bc plane": 5.5, "along b": 5.7, "at 10° from c": 9.7}, "hole_density_of_states_mass_mₑ": 5.8, "effective_density_of_valence_states_at_300_K_per_cm3": 3.5e+20, "valence_top_at": "zone-boundary point k = (0, 0.5, 0.5)", "distance_to_the_next_valence_band_of_its_spin_eV": 0.02}, "structure": {"cell": {"a": 5.735, "b": 5.843, "c": 9.931, "beta": 124.85}, "sites": [["Sr", "4e", 0.26, 0.045, 0.75], ["Ca", "2a", 0, 0, 0], ["Rh", "2d", 0.5, 0, 0.5], ["O", "4e", 0.1938, 0.0223, 0.2718], ["O", "4e", 0.2701, 0.6895, 0.0391], ["O", "4e", 0.3582, 0.2306, 0.0441]], "relaxed_in": "r²SCAN", "starting_structure": "a calculated one from the Alexandria database"}, "ground_state": {"method": "r²SCAN", "program": "dft", "energy_above_hull_meV_per_atom": 0, "magnetic_order": "antiferromagnetic"}, "notes_on_the_results": {"notes": ["The gap of these bands, 0.51 eV, is well under HSE06's, 1.32, but HSE06 can overstate the gaps of such compounds, so either may be the nearer.", "The real crystal may be a metal, without these band edges.", "The remaining notes are on the crystal's structure and ground state.", "Without a U, the gap in r²SCAN of a compound with moments on an open d shell can be several times too narrow.", "The ground state leaves out spin–orbit coupling, which is strong on Rh, and can change or remove the moments, and with them the order and any gap."]}, "run_times": {"this_property": ["r²SCAN single point with band energies, 5 runs (20 atoms, 150 k-points, spin-polarised): from 33 s (bands at 320 k-points) to 51 s (bands at 311 k-points) on 16 vCPUs (AMD EPYC), summing to 3.5 min.", "BoltzTraP2, band interpolation and Boltzmann transport (20 atoms, 18 bands, 633 irreducible k-points): 17 s on 4 vCPUs (AMD EPYC).", "Together these used 56 vCPU-minutes."]}}